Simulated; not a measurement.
{"series": "A surface atom desorbs with its end groups (the atom's end groups: I₂; the atom's bonds to the solid: 2; the earlier steps: 1 × HI; what leaves with it: I₂)", "what_changes": "the surface and its site", "about": "These values are gathered from the members' own records, and the series may have further members that aren't given here. A pair of members is compared in the methods that have both. The methods disagree on it if two put it in opposite orders, each by more than any stated margin, and it's otherwise too close to tell if one is within that margin. Signs are counted likewise. A percentage is null where the mean size is within the margin. Agreement between methods doesn't show that they're right.", "quantities": [{"quantity": "the barrier from the lowest earlier minimum on the surface to the saddle, in eV", "methods_and_checks": [{"for": ["Ge(100)-(2×1), with one H on each dimer atom; site 1; (*Ge)₂GeI₂", "Si(111), with one H on each top Si atom; site 1; (*Si)₂SiI₂"], "about": "Plane-wave PAW DFT on slabs in VASP 6.6.1, with no zero-point terms. A learned potential proposed the structures, r²SCAN+rVV10 converged them, and any other method is a single point on those. Against seven measured activation energies of eliminations from silanes, halodisilanes and germanes in the gas, r²SCAN+rVV10 with zero-point terms was off by 0.18 eV on average (8%), and missed our mark on the changes between like reactions (0.28 eV off, or about 100% of their mean size). On those molecules ωB97M-V (7%) and CCSD(T) (5%) met our marks. Taking SiF₂, SiCl₂, GeCl₂ or GeBr₂ out of a whole dimer on a perfect (100) terrace needed about twice the energy that their measured desorption temperatures imply (2.1 eV or 93% more, for an assumed prefactor of 10¹⁴ per second), which missed our mark, so a real face probably loses them by another route. These checks, and any counts of repeated searches, are from calculations in our DFT code, another code. The quickest 26 of 28 steps that were searched afresh in both codes had the same sort of outcome, though in one a search found only a part of the path. Their r²SCAN+rVV10 barriers and other energies differed by a mean 0.018 eV (under 2%), and by at most 0.05 eV but for two reaction energies (0.13 and 0.28 eV), whose searches probably found different products. The other 2 weren't compared. RPBE has no dispersion term, so can put a state that dispersion binds, as it does a large adsorbed molecule, far too high. The methods' agreement is therefore also counted without it."}, {"for": ["Ge(110), with one H on each top Ge atom; site 1; (*Ge)(*GeH)GeI₂", "Si(100)-(2×1), with one H on each dimer atom; site 1; (*Si)₂SiI₂", "Si(110), with one H on each top Si atom; site 1; (*Si)(*SiH)SiI₂"], "about": "Plane-wave PAW DFT on slabs in VASP 6.6.1, with no zero-point terms. A learned potential proposed the structures, r²SCAN+rVV10 converged them, and any other method is a single point on those. Against seven measured activation energies of eliminations from silanes, halodisilanes and germanes in the gas, r²SCAN+rVV10 with zero-point terms was off by 0.18 eV on average (8%), and missed our mark on the changes between like reactions (0.28 eV off, or about 100% of their mean size). On those molecules ωB97M-V (7%) and CCSD(T) (5%) met our marks. Taking SiF₂, SiCl₂, GeCl₂ or GeBr₂ out of a whole dimer on a perfect (100) terrace needed about twice the energy that their measured desorption temperatures imply (2.1 eV or 93% more, for an assumed prefactor of 10¹⁴ per second), which missed our mark, so a real face probably loses them by another route. These checks, and any counts of repeated searches, are from calculations in our DFT code, another code. The quickest 26 of 28 steps that were searched afresh in both codes had the same sort of outcome, though in one a search found only a part of the path. Their r²SCAN+rVV10 barriers and other energies differed by a mean 0.018 eV (under 2%), and by at most 0.05 eV but for two reaction energies (0.13 and 0.28 eV), whose searches probably found different products. The other 2 weren't compared. RPBE has no dispersion term, so can put a state that dispersion binds, as it does a large adsorbed molecule, far too high. The methods' agreement is therefore also counted without it. A value “on a cluster” is a hybrid's on the slab, corrected to the named method on a cluster that is cut from it, and so isn't independent of that hybrid's."}], "members": [{"member": "Ge(100)-(2×1), with one H on each dimer atom; site 1; (*Ge)₂GeI₂", "note": "Its own record lists a doubt. Its saddle is very loose, or another motion's.", "r²SCAN+rVV10": 1.74, "HSE06-D3(BJ)": 1.9, "rev-vdW-DF2": 1.16, "RPBE": 0.53}, {"member": "Ge(110), with one H on each top Ge atom; site 1; (*Ge)(*GeH)GeI₂", "note": "Earlier steps pressed their atoms into a tight place, and the value includes the relief of any strain there.", "r²SCAN+rVV10": 0.79, "HSE06-D3(BJ)": 1.0, "rev-vdW-DF2": 0.55, "RPBE": 0.15}, {"member": "Si(100)-(2×1), with one H on each dimer atom; site 1; (*Si)₂SiI₂", "note": "The path rises with no saddle."}, {"member": "Si(110), with one H on each top Si atom; site 1; (*Si)(*SiH)SiI₂", "note": "Earlier steps pressed their atoms into a tight place, and the value includes the relief of any strain there.", "r²SCAN+rVV10": 1.23, "HSE06-D3(BJ)": 1.48, "rev-vdW-DF2": 1.12, "RPBE": 0.72}, {"member": "Si(111), with one H on each top Si atom; site 1; (*Si)₂SiI₂", "note": "Its own record lists a doubt. Its saddle is very loose, or another motion's.", "r²SCAN+rVV10": 2.4, "HSE06-D3(BJ)": 2.49, "rev-vdW-DF2": 2.03, "RPBE": 1.74}], "agreement": {"margin": 0.03, "all methods but RPBE": {"on_each_member's_sign": {"agree": 4, "disagree": 0}, "on_each_pair's_order": {"agree": 6, "disagree": 0}}, "all methods": {"on_each_member's_sign": {"agree": 4, "disagree": 0}, "on_each_pair's_order": {"agree": 5, "disagree": 1}}, "HSE06-D3(BJ) against r²SCAN+rVV10": {"on_each_member's_sign": {"agree": 4, "disagree": 0}, "on_each_pair's_order": {"agree": 6, "disagree": 0}, "mean_difference": 0.178, "mean_absolute_difference_as_percent_of_the_mean_size": 11.5, "mean_absolute_difference_in_changes_between_members_as_percent_of_their_mean_size": 9.9}, "rev-vdW-DF2 against r²SCAN+rVV10": {"on_each_member's_sign": {"agree": 4, "disagree": 0}, "on_each_pair's_order": {"agree": 6, "disagree": 0}, "mean_difference": -0.325, "mean_absolute_difference_as_percent_of_the_mean_size": 21.1, "mean_absolute_difference_in_changes_between_members_as_percent_of_their_mean_size": 28.8}, "RPBE against r²SCAN+rVV10": {"on_each_member's_sign": {"agree": 4, "disagree": 0}, "on_each_pair's_order": {"agree": 5, "disagree": 1}, "mean_difference": -0.755, "mean_absolute_difference_as_percent_of_the_mean_size": 49.0, "mean_absolute_difference_in_changes_between_members_as_percent_of_their_mean_size": 39.7}}}, {"quantity": "the largest rise on the whole way from the reactants to the products, any desorption included, in eV", "methods_and_checks": [{"for": ["Ge(100)-(2×1), with one H on each dimer atom; site 1; (*Ge)₂GeI₂", "Si(111), with one H on each top Si atom; site 1; (*Si)₂SiI₂"], "about": "Plane-wave PAW DFT on slabs in VASP 6.6.1, with no zero-point terms. A learned potential proposed the structures, r²SCAN+rVV10 converged them, and any other method is a single point on those. Against seven measured activation energies of eliminations from silanes, halodisilanes and germanes in the gas, r²SCAN+rVV10 with zero-point terms was off by 0.18 eV on average (8%), and missed our mark on the changes between like reactions (0.28 eV off, or about 100% of their mean size). On those molecules ωB97M-V (7%) and CCSD(T) (5%) met our marks. Taking SiF₂, SiCl₂, GeCl₂ or GeBr₂ out of a whole dimer on a perfect (100) terrace needed about twice the energy that their measured desorption temperatures imply (2.1 eV or 93% more, for an assumed prefactor of 10¹⁴ per second), which missed our mark, so a real face probably loses them by another route. These checks, and any counts of repeated searches, are from calculations in our DFT code, another code. The quickest 26 of 28 steps that were searched afresh in both codes had the same sort of outcome, though in one a search found only a part of the path. Their r²SCAN+rVV10 barriers and other energies differed by a mean 0.018 eV (under 2%), and by at most 0.05 eV but for two reaction energies (0.13 and 0.28 eV), whose searches probably found different products. The other 2 weren't compared. RPBE has no dispersion term, so can put a state that dispersion binds, as it does a large adsorbed molecule, far too high. The methods' agreement is therefore also counted without it."}, {"for": ["Ge(110), with one H on each top Ge atom; site 1; (*Ge)(*GeH)GeI₂", "Si(100)-(2×1), with one H on each dimer atom; site 1; (*Si)₂SiI₂", "Si(110), with one H on each top Si atom; site 1; (*Si)(*SiH)SiI₂"], "about": "Plane-wave PAW DFT on slabs in VASP 6.6.1, with no zero-point terms. A learned potential proposed the structures, r²SCAN+rVV10 converged them, and any other method is a single point on those. Against seven measured activation energies of eliminations from silanes, halodisilanes and germanes in the gas, r²SCAN+rVV10 with zero-point terms was off by 0.18 eV on average (8%), and missed our mark on the changes between like reactions (0.28 eV off, or about 100% of their mean size). On those molecules ωB97M-V (7%) and CCSD(T) (5%) met our marks. Taking SiF₂, SiCl₂, GeCl₂ or GeBr₂ out of a whole dimer on a perfect (100) terrace needed about twice the energy that their measured desorption temperatures imply (2.1 eV or 93% more, for an assumed prefactor of 10¹⁴ per second), which missed our mark, so a real face probably loses them by another route. These checks, and any counts of repeated searches, are from calculations in our DFT code, another code. The quickest 26 of 28 steps that were searched afresh in both codes had the same sort of outcome, though in one a search found only a part of the path. Their r²SCAN+rVV10 barriers and other energies differed by a mean 0.018 eV (under 2%), and by at most 0.05 eV but for two reaction energies (0.13 and 0.28 eV), whose searches probably found different products. The other 2 weren't compared. RPBE has no dispersion term, so can put a state that dispersion binds, as it does a large adsorbed molecule, far too high. The methods' agreement is therefore also counted without it. A value “on a cluster” is a hybrid's on the slab, corrected to the named method on a cluster that is cut from it, and so isn't independent of that hybrid's."}], "members": [{"member": "Ge(100)-(2×1), with one H on each dimer atom; site 1; (*Ge)₂GeI₂", "note": "Its own record lists a doubt.", "r²SCAN+rVV10": 2.38, "HSE06-D3(BJ)": 2.89, "rev-vdW-DF2": 1.84, "RPBE": 0.69}, {"member": "Ge(110), with one H on each top Ge atom; site 1; (*Ge)(*GeH)GeI₂", "note": "Earlier steps pressed their atoms into a tight place, and the value includes the relief of any strain there.", "r²SCAN+rVV10": 0.79, "HSE06-D3(BJ)": 1.0, "rev-vdW-DF2": 0.66, "RPBE": 0.15}, {"member": "Si(100)-(2×1), with one H on each dimer atom; site 1; (*Si)₂SiI₂", "note": "No saddle was found. Its own record lists a doubt.", "r²SCAN+rVV10": 3.14, "HSE06-D3(BJ)": 3.68, "rev-vdW-DF2": 2.8, "RPBE": 1.4, "ωB97M-V on a cluster": 3.5}, {"member": "Si(110), with one H on each top Si atom; site 1; (*Si)(*SiH)SiI₂", "note": "Earlier steps pressed their atoms into a tight place, and the value includes the relief of any strain there.", "r²SCAN+rVV10": 1.23, "HSE06-D3(BJ)": 1.48, "rev-vdW-DF2": 1.12, "RPBE": 0.72}, {"member": "Si(111), with one H on each top Si atom; site 1; (*Si)₂SiI₂", "note": "Its own record lists a doubt.", "r²SCAN+rVV10": 2.9, "HSE06-D3(BJ)": 3.37, "rev-vdW-DF2": 2.61, "RPBE": 1.78}], "agreement": {"margin": 0.03, "all methods but RPBE and ωB97M-V on a cluster": {"on_each_member's_sign": {"agree": 5, "disagree": 0}, "on_each_pair's_order": {"agree": 10, "disagree": 0}}, "all methods": {"on_each_member's_sign": {"agree": 5, "disagree": 0}, "on_each_pair's_order": {"agree": 8, "disagree": 1, "too_close_to_tell": 1}}, "HSE06-D3(BJ) against r²SCAN+rVV10": {"on_each_member's_sign": {"agree": 5, "disagree": 0}, "on_each_pair's_order": {"agree": 10, "disagree": 0}, "mean_difference": 0.396, "mean_absolute_difference_as_percent_of_the_mean_size": 19.0, "mean_absolute_difference_in_changes_between_members_as_percent_of_their_mean_size": 14.4}, "rev-vdW-DF2 against r²SCAN+rVV10": {"on_each_member's_sign": {"agree": 5, "disagree": 0}, "on_each_pair's_order": {"agree": 10, "disagree": 0}, "mean_difference": -0.282, "mean_absolute_difference_as_percent_of_the_mean_size": 13.5, "mean_absolute_difference_in_changes_between_members_as_percent_of_their_mean_size": 16.8}, "RPBE against r²SCAN+rVV10": {"on_each_member's_sign": {"agree": 5, "disagree": 0}, "on_each_pair's_order": {"agree": 8, "disagree": 1, "too_close_to_tell": 1}, "mean_difference": -1.14, "mean_absolute_difference_as_percent_of_the_mean_size": 54.6, "mean_absolute_difference_in_changes_between_members_as_percent_of_their_mean_size": 55.1}}}, {"quantity": "the reaction energy, in eV", "methods_and_checks": [{"for": ["Ge(100)-(2×1), with one H on each dimer atom; site 1; (*Ge)₂GeI₂", "Si(111), with one H on each top Si atom; site 1; (*Si)₂SiI₂"], "about": "Plane-wave PAW DFT on slabs in VASP 6.6.1, with no zero-point terms. A learned potential proposed the structures, r²SCAN+rVV10 converged them, and any other method is a single point on those. Against seven measured activation energies of eliminations from silanes, halodisilanes and germanes in the gas, r²SCAN+rVV10 with zero-point terms was off by 0.18 eV on average (8%), and missed our mark on the changes between like reactions (0.28 eV off, or about 100% of their mean size). On those molecules ωB97M-V (7%) and CCSD(T) (5%) met our marks. Taking SiF₂, SiCl₂, GeCl₂ or GeBr₂ out of a whole dimer on a perfect (100) terrace needed about twice the energy that their measured desorption temperatures imply (2.1 eV or 93% more, for an assumed prefactor of 10¹⁴ per second), which missed our mark, so a real face probably loses them by another route. These checks, and any counts of repeated searches, are from calculations in our DFT code, another code. The quickest 26 of 28 steps that were searched afresh in both codes had the same sort of outcome, though in one a search found only a part of the path. Their r²SCAN+rVV10 barriers and other energies differed by a mean 0.018 eV (under 2%), and by at most 0.05 eV but for two reaction energies (0.13 and 0.28 eV), whose searches probably found different products. The other 2 weren't compared. RPBE has no dispersion term, so can put a state that dispersion binds, as it does a large adsorbed molecule, far too high. The methods' agreement is therefore also counted without it."}, {"for": ["Ge(110), with one H on each top Ge atom; site 1; (*Ge)(*GeH)GeI₂", "Si(100)-(2×1), with one H on each dimer atom; site 1; (*Si)₂SiI₂", "Si(110), with one H on each top Si atom; site 1; (*Si)(*SiH)SiI₂"], "about": "Plane-wave PAW DFT on slabs in VASP 6.6.1, with no zero-point terms. A learned potential proposed the structures, r²SCAN+rVV10 converged them, and any other method is a single point on those. Against seven measured activation energies of eliminations from silanes, halodisilanes and germanes in the gas, r²SCAN+rVV10 with zero-point terms was off by 0.18 eV on average (8%), and missed our mark on the changes between like reactions (0.28 eV off, or about 100% of their mean size). On those molecules ωB97M-V (7%) and CCSD(T) (5%) met our marks. Taking SiF₂, SiCl₂, GeCl₂ or GeBr₂ out of a whole dimer on a perfect (100) terrace needed about twice the energy that their measured desorption temperatures imply (2.1 eV or 93% more, for an assumed prefactor of 10¹⁴ per second), which missed our mark, so a real face probably loses them by another route. These checks, and any counts of repeated searches, are from calculations in our DFT code, another code. The quickest 26 of 28 steps that were searched afresh in both codes had the same sort of outcome, though in one a search found only a part of the path. Their r²SCAN+rVV10 barriers and other energies differed by a mean 0.018 eV (under 2%), and by at most 0.05 eV but for two reaction energies (0.13 and 0.28 eV), whose searches probably found different products. The other 2 weren't compared. RPBE has no dispersion term, so can put a state that dispersion binds, as it does a large adsorbed molecule, far too high. The methods' agreement is therefore also counted without it. A value “on a cluster” is a hybrid's on the slab, corrected to the named method on a cluster that is cut from it, and so isn't independent of that hybrid's."}], "members": [{"member": "Ge(100)-(2×1), with one H on each dimer atom; site 1; (*Ge)₂GeI₂", "note": "Its own record lists a doubt.", "r²SCAN+rVV10": 2.38, "HSE06-D3(BJ)": 2.89, "rev-vdW-DF2": 1.84, "RPBE": 0.41}, {"member": "Ge(110), with one H on each top Ge atom; site 1; (*Ge)(*GeH)GeI₂", "note": "Earlier steps pressed their atoms into a tight place, and the value includes the relief of any strain there.", "r²SCAN+rVV10": 0.55, "HSE06-D3(BJ)": 1.0, "rev-vdW-DF2": 0.26, "RPBE": -1.03, "ωB97M-V on a cluster": 0.72}, {"member": "Si(100)-(2×1), with one H on each dimer atom; site 1; (*Si)₂SiI₂", "note": "Its own record lists a doubt.", "r²SCAN+rVV10": 3.14, "HSE06-D3(BJ)": 3.68, "rev-vdW-DF2": 2.8, "RPBE": 1.4, "ωB97M-V on a cluster": 3.5}, {"member": "Si(110), with one H on each top Si atom; site 1; (*Si)(*SiH)SiI₂", "note": "Earlier steps pressed their atoms into a tight place, and the value includes the relief of any strain there.", "r²SCAN+rVV10": 0.93, "HSE06-D3(BJ)": 1.46, "rev-vdW-DF2": 0.81, "RPBE": -0.49, "ωB97M-V on a cluster": 1.1}, {"member": "Si(111), with one H on each top Si atom; site 1; (*Si)₂SiI₂", "note": "Its own record lists a doubt.", "r²SCAN+rVV10": 2.9, "HSE06-D3(BJ)": 3.37, "rev-vdW-DF2": 2.61, "RPBE": 1.35}], "agreement": {"margin": 0.03, "all methods but RPBE and ωB97M-V on a cluster": {"on_each_member's_sign": {"agree": 5, "disagree": 0}, "on_each_pair's_order": {"agree": 10, "disagree": 0}}, "all methods": {"on_each_member's_sign": {"agree": 3, "disagree": 2}, "on_each_pair's_order": {"agree": 10, "disagree": 0}}, "HSE06-D3(BJ) against r²SCAN+rVV10": {"on_each_member's_sign": {"agree": 5, "disagree": 0}, "on_each_pair's_order": {"agree": 10, "disagree": 0}, "mean_difference": 0.5, "mean_absolute_difference_as_percent_of_the_mean_size": 25.3, "mean_absolute_difference_in_changes_between_members_as_percent_of_their_mean_size": 3.4}, "rev-vdW-DF2 against r²SCAN+rVV10": {"on_each_member's_sign": {"agree": 5, "disagree": 0}, "on_each_pair's_order": {"agree": 10, "disagree": 0}, "mean_difference": -0.316, "mean_absolute_difference_as_percent_of_the_mean_size": 16.0, "mean_absolute_difference_in_changes_between_members_as_percent_of_their_mean_size": 12.4}, "RPBE against r²SCAN+rVV10": {"on_each_member's_sign": {"agree": 3, "disagree": 2}, "on_each_pair's_order": {"agree": 10, "disagree": 0}, "mean_difference": -1.65, "mean_absolute_difference_as_percent_of_the_mean_size": 83.4, "mean_absolute_difference_in_changes_between_members_as_percent_of_their_mean_size": 18.0}, "ωB97M-V on a cluster against r²SCAN+rVV10": {"on_each_member's_sign": {"agree": 3, "disagree": 0}, "on_each_pair's_order": {"agree": 3, "disagree": 0}, "mean_difference": 0.233, "mean_absolute_difference_as_percent_of_the_mean_size": 15.2, "mean_absolute_difference_in_changes_between_members_as_percent_of_their_mean_size": 7.3}}}]}